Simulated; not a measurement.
{"formula": "C14H18N2OS", "space_group": "P-1", "property": "orbital make-up of the electronic states", "method": {"name": "r²SCAN+rVV10, with Löwdin's projections of the states", "program": "our DFT code", "known_error": "In our tests on 61 crystals, our DFT code and VASP agreed within 0.05 eV on a centre and 1 point on a share nine times in ten, but another choice of orbitals often changes a share by 10 to 60% of itself, and typically moves a centre by 0.1 eV, or by 0.3 for an early metal's d and 0.7 for a metal's p."}, "notes": ["Our DFT code projects the states on free atoms' orbitals, made orthogonal by Löwdin's method, and our own script averages over energy, so counts and shares are approximate.", "A shell's centre is the mean energy of the middle 80% of its filled states, over all its element's atoms, and its marks are the means around their 10% and 90% points. Its count includes its share of the bonds, so a formally empty shell has one too.", "Energies are from the valence-band top, and states are counted down to −12 eV. A shell may have gaps between its marks, so its centre is a mean and needn't be a level. Weight in a distant band can pull a mark far out, and the centre too.", "The shares of the highest filled and the lowest empty state are means over any states that are degenerate with them. Those within 0.3 eV can differ, since a flatter band nearby can outweigh that state.", "The rest of the states lies in shells that aren't named, such as most elements' outer s, or in no orbital, as between the atoms.", "The remaining notes are on the crystal's structure and ground state.", "In a crystal of molecules, the gap in r²SCAN+rVV10 was typically 35 to 45% narrower than by G₀W₀ in our tests."], "caution": "Some of these results are doubtful; see the notes after them.", "structure": {"cell": {"a": 8.613, "b": 9.254, "c": 10.414, "alpha": 65.94, "beta": 78.52, "gamma": 64.09}, "sites": [["C", "2i", 0.0363, 0.4644, 0.3127], ["C", "2i", 0.0367, 0.9353, 0.7046], ["C", "2i", 0.0971, 0.2907, 0.4269], ["C", "2i", 0.1065, 0.7095, 0.1646], ["C", "2i", 0.1236, 0.4538, 0.7366], ["C", "2i", 0.1898, 0.2774, 0.8473], ["C", "2i", 0.2336, 0.2832, 0.9803], ["C", "2i", 0.3208, 0.7694, 0.6443], ["C", "2i", 0.3353, 0.4424, 0.2922], ["C", "2i", 0.352, 0.1548, 0.7948], ["C", "2i", 0.3808, 0.7287, 0.7748], ["C", "2i", 0.3962, 0.4048, 0.4208], ["C", "2i", 0.4324, 0.7012, 0.5469], ["C", "2i", 0.4468, 0.3766, 0.195], ["H", "2i", -0.0041, 0.2422, 0.4547], ["H", "2i", 0.0282, 0.8282, 0.7994], ["H", "2i", 0.0871, 0.9886, 0.3462], ["H", "2i", 0.089, 0.0847, 0.9505], ["H", "2i", 0.0746, 0.0162, 0.7335], ["H", "2i", 0.1221, 0.3709, 0.0205], ["H", "2i", 0.1286, 0.298, 0.5202], ["H", "2i", 0.2125, 0.5175, 0.6954], ["H", "2i", 0.2135, 0.1982, 0.3954], ["H", "2i", 0.2769, 0.1547, 0.0627], ["H", "2i", 0.3385, 0.3274, 0.9545], ["H", "2i", 0.2972, 0.7781, 0.853], ["H", "2i", 0.3087, 0.4578, 0.4958], ["H", "2i", 0.3272, 0.1475, 0.6994], ["H", "2i", 0.3829, 0.7323, 0.4468], ["H", "2i", 0.3952, 0.0251, 0.8754], ["H", "2i", 0.3993, 0.4094, 0.0938], ["H", "2i", 0.4558, 0.1999, 0.7729], ["O", "2i", 0.1558, 0.873, 0.6038], ["N", "2i", 0.0547, 0.2095, 0.8807], ["N", "2i", 0.156, 0.544, 0.2601], ["S", "2i", 0.2444, 0.8105, 0.1092]], "relaxed_in": "r²SCAN+rVV10", "starting_structure": "a measured one from the Crystallography Open Database"}, "values": {"filled_shells": {"C 2p": {"electrons_per_atom": 2.8, "centre_eV": -5.23, "lower_mark_eV": -9.2, "upper_mark_eV": -1.7}, "H 1s": {"electrons_per_atom": 0.7, "centre_eV": -5.56, "lower_mark_eV": -9.6, "upper_mark_eV": -3.3}, "O 2p": {"electrons_per_atom": 4.1, "centre_eV": -4.85, "lower_mark_eV": -8.3, "upper_mark_eV": -1.3}, "N 2p": {"electrons_per_atom": 3.5, "centre_eV": -6.03, "lower_mark_eV": -10.8, "upper_mark_eV": -0.6}, "S 3p": {"electrons_per_atom": 4.4, "centre_eV": -1.3, "lower_mark_eV": -5.0, "upper_mark_eV": -0.1}}, "shares_within_0.3_eV_of_the_valence_band_top_percent": {"C 2p": 40, "S 3p": 38, "N 2p": 12, "O 2p": 5, "H 1s": 2, "the rest": 3}, "shares_within_0.3_eV_of_the_conduction_band_bottom_percent": {"C 2p": 66, "N 2p": 12, "S 3p": 10, "H 1s": 3, "the rest": 8}, "shares_of_the_highest_filled_state_percent": {"C 2p": 49, "S 3p": 24, "N 2p": 17, "O 2p": 6, "H 1s": 2, "the rest": 2}, "shares_of_the_lowest_empty_state_percent": {"C 2p": 64, "N 2p": 12, "S 3p": 10, "H 1s": 3, "O 2p": 1, "the rest": 10}}, "ground_state": {"method": "r²SCAN+rVV10", "program": "our DFT code", "energy_above_hull_meV_per_atom": 169, "magnetic_order": "none"}, "notes_on_the_results": {"notes": ["What a shell has below the lowest energy that is counted, as in the 2s bands of N, O and F, is left out, so its count can be short. That limit may run through a band here, so the marks and centres of N 2p may depend on it.", "The remaining notes are on the crystal's structure and ground state.", "Its volume ends 5% smaller than in the measured structure from which it began. The calculation leaves out thermal and zero-point expansion."]}, "run_times": {"this_property": ["Our DFT code, r²SCAN+rVV10 single point with density of states (72 atoms, 48 k-points, 294-point k-mesh for the density of states): 3.6 min on 16 vCPUs (Intel Xeon)."]}}